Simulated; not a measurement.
{"formula": "Nb0.5V0.5", "space_group": "Im-3m", "property": "random alloy", "of": {"alloy": "Nb1-xVx", "x": 0.5}, "method": {"name": "r²SCAN on a special quasirandom cell of 60 atoms, at 0 K and without the entropy of mixing", "program": "The DFT code, and icet 4.0 for the arrangement", "known_error": "In our tests on six alloys of two metals, the mixing energy missed the measured or fitted one by 17 meV per atom on average, and by 48 in Cu–Au."}, "notes": ["Neither end member was found to have moments, and the cell was calculated without spin.", "The distances are means over each shared site's 8 nearest atoms.", "The formation energy is relative to bcc V and bcc Nb."], "values": {"mixing_energy_meV_per_atom": 64.6, "interaction_parameter_eV_per_shared_site": 0.258, "formation_energy_eV_per_atom": 0.065, "density_g_per_cm3": 7.6, "volume_Å3_per_atom": 15.72, "volume_above_vegards_law_percent": 1.3, "mean_nearest_neighbour_distances_Å": {"Nb–Nb": 2.79, "Nb–V": 2.74, "V–V": 2.67}}, "structure": {"cell": {"a": 3.156}, "sites": [[{"Nb": 0.5, "V": 0.5}, "2a", 0, 0, 0]], "relaxed_in": "r²SCAN", "starting_structure": "one between the relaxed Nb and V, both begun in the structure of Nb, which is a measured one from the Crystallography Open Database"}, "ground_state": {"method": "r²SCAN", "program": "dft", "energy_above_hull_meV_per_atom": 112}, "notes_on_the_results": {"notes": ["Among measured and predicted phases the hull is of NbV2 (P6_3/mmc) and Nb in its lowest form, and lies 47 meV per atom below the end members in this structure, from which the mixing energy is taken.", "The mixing energy takes the end members on the cell's own k-points, and would be 64.9 meV per atom with them on their usual meshes. In our tests on small cells of metals, the k-points left errors of up to 4 meV per atom in the mixing energy.", "The structure is the supercell's average, in Nb's symmetry, and the atoms lie up to 0.19 Å from its sites. A learned potential took the relaxation's first steps, and DFT finished it.", "Another structure of this formula, one from the Materials Project in space group Cmmm, lies 7 meV per atom below the crystal. That structure has a formation energy of 0.057 eV per atom and 16.2 Å³ per atom, and is listed with 2 atoms in its primitive cell. On its own mesh of k-points, that structure's gap is zero in r²SCAN (a full calculation may find another magnetic order, and a gap that differs by about 1 eV)."]}, "run_times": {"this_property": ["r²SCAN single point, 14 runs: from 1 s (1 atom, 8×8×8 k-mesh, spin-polarised) to 19 s (1 atom, 6,000 k-points) on 4 vCPUs, summing to 76 s.", "r²SCAN single point (60 atoms, 100 k-points): 7.2 min on 16 vCPUs (AMD EPYC).", "r²SCAN relaxation, 7 runs (1 atom): from 5 s (17×17×17 k-mesh, 5 steps) to 29 s (26×26×26 k-mesh, spin-polarised, 4 steps) on 4 vCPUs (AMD EPYC), summing to 83 s.", "r²SCAN relaxation (60 atoms, 48 k-points, 6 steps): 30 min on 16 vCPUs (AMD EPYC).", "r²SCAN single point with band energies, 2 runs (1 atom): 1 s (15×15×15 k-mesh, bands at 467 k-points) and 3 s (14×14×14 k-mesh, bands at 376 k-points) on 4 vCPUs.", "The learned potential PET-OMat, first guess at the structure, which DFT may not use (1 atom): 11 s on 4 vCPUs (Intel Xeon).", "The learned potential PET-MAD, relaxations of the shaken end members, with the choice of their supercell (60 atoms): 46 s on 4 vCPUs (Intel Xeon).", "icet and the learned potential PET-MAD, search for a special quasirandom structure, and its relaxation to start DFT from (60 atoms): 31 s on 4 vCPUs (Intel Xeon).", "Together these used 10 vCPU-hours.", "Its runs, timed or not, include those on its pure end members."]}}